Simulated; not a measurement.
{"formula": "Na3Cr(PO4)2", "space_group": "C2/m", "property": "refractive index and optical absorption", "method": {"name": "r²SCAN+U by independent particles, moved to HSE06's gap, without excitons, local fields, phonons or spin–orbit coupling", "program": "dft", "known_error": "We have no test on magnets, and in our tests on 54 other crystals with direct gaps over 1.2 eV, it missed the refractive index measured below the gap by 3% on average."}, "notes": ["In a magnet one shift for all transitions is crude, and those within an ion's own shell, which colour many such crystals, are missing.", "The onsets share the error of HSE06's gap. In our tests on 44 magnetic insulators of 3d metals, HSE06 missed the measured gap, mostly an edge of absorption, by 0.7 eV on average, and was usually too wide.", "The remaining notes are on the crystal's structure and ground state.", "In our tests on oxides, the gap in r²SCAN with a U missed measured ones by 0.5 eV on average, and was about as often too wide as too narrow.", "r²SCAN+U can choose the wrong magnetic order, or give one to a crystal that really has none."], "structure": {"cell": {"a": 8.423, "b": 5.304, "c": 6.969, "beta": 90.79}, "sites": [["Na", "2a", 0, 0, 0], ["Na", "4i", 0.3064, 0, 0.7751], ["Cr", "2c", 0, 0, 0.5], ["P", "4i", 0.3467, 0, 0.2841], ["O", "4i", 0.2301, 0, 0.451], ["O", "4i", 0.2607, 0, 0.093], ["O", "8j", 0.0436, 0.2624, 0.7032]], "relaxed_in": "r²SCAN+U (U = 1 eV on Cr)", "starting_structure": "a calculated one, made by putting other elements into a structure from the Materials Project or the Crystallography Open Database and relaxing it with the learned potential PET-OMat"}, "values": {"refractive_index_at_long_wavelengths": 1.66, "electronic_permittivity": 2.75, "refractive_index_at_589_nm": 1.68, "refractive_index_at_589_nm_by_polarisation": {"at 20° from c": 1.66, "nearly perpendicular to the ac plane": 1.68, "at 21° from a": 1.69}, "birefringence_at_long_wavelengths": 0.019, "birefringence_at_589_nm": 0.022, "abbe_number": 50, "onset_of_direct_absorption_at_1_per_μm_eV": 5.23, "onset_above_band_gap_eV": 0.26, "onset_of_direct_absorption_at_10_per_μm_eV": 5.78, "direct_absorption_at_589_nm_per_μm": 0, "efficiency_of_an_ideal_solar_cell_0.5_μm_thick_by_direct_absorption_percent": 0.0}, "ground_state": {"method": "r²SCAN+U", "program": "dft", "energy_above_hull_meV_per_atom": 0, "magnetic_order": "antiferromagnetic"}, "notes_on_the_results": {"notes": ["Every transition is moved up by 1.56 eV, which makes the least direct gap 5.02 eV, as in HSE06. The band gap in HSE06 is 4.97 eV, and without phonons nothing is absorbed between the two.", "The transition across r²SCAN+U's least direct gap is forbidden or nearly so: its Kane energy 2|p|²/m is under 0.01 eV. No transition at that point up to 3.0 eV higher has a mean Kane energy of 1 eV.", "Some polarisation reaches 1 per μm at 5.04 eV, and at 5.65 eV all of them do, a spread of 0.61 eV. The first polarisation lies at 31° from b and the last at 46° from c, 72° apart. In between, the strongest absorption falls back to 0.46 per μm, at 5.44 eV.", "Up to 12 eV, the mean ε₂, smoothed by 0.1 eV, has peaks of 1.5 at 6.3 eV, 2.7 at 7.5 eV, 1.7 at 9.0 eV and 1.7 at 10.9 eV."]}, "run_times": {"this_property": ["HSE06 single point with band energies (28 atoms, 24 k-points, bands at 7 k-points, spin-polarised): 95 s on 16 vCPUs (Intel Xeon).", "r²SCAN+U single point with independent-particle optics (28 atoms, 144 k-points, 182 bands, k·p interpolation between the k-points, spin-polarised): 1.9 min on 16 vCPUs (Intel Xeon).", "r²SCAN+U single point with independent-particle optics (28 atoms, 144 k-points, 1 k-point for the optics, 51 empty bands, spin-polarised): 33 s on 16 vCPUs (AMD EPYC).", "Together these used 65 vCPU-minutes."]}}